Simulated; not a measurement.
{"formula": "CoZrF6", "space_group": "R-3", "property": "Bader charges", "method": {"name": "r²SCAN+U (U = 2.3 eV on Co), with Bader's analysis of the density", "program": "our DFT code", "known_error": "In our tests on over 100 crystals, our DFT code's and VASP's mean charges of an element differed by 0.01 e in the median, and by about 0.3 e at most, in perchlorates, where our DFT code's match a calculation with all the electrons."}, "notes": ["A Bader charge is not an oxidation state: in a salt it's usually smaller, and in an alloy it also counts how the atoms share the space.", "Our own script averages the atoms' charges, and gives any maximum of the density on a bond between two like atoms of a non-metal or metalloid to those atoms.", "The remaining notes are on the crystal's structure and ground state.", "In our tests on five chlorides and bromides, the gap in r²SCAN with a U was up to 1.5 eV too narrow. We have tested no fluoride, whose gap may be several eV too narrow.", "r²SCAN+U can choose the wrong magnetic order, or give one to a crystal that really has none."], "caution": "The crystal's structure or ground state is in some doubt; see the notes after the results.", "values": {"mean_charges_e": {"Co": 1.61, "Zr": 2.91, "F": -0.75}, "mean_basin_volumes_Å3": {"Co": 9.2, "Zr": 9.9, "F": 16.1}}, "structure": {"cell": {"a": 5.483, "c": 13.909}, "sites": [["Co", "3a", 0, 0, 0], ["Zr", "3b", 0, 0, 0.5], ["F", "18f", -0.0773, 0.2589, 0.9169]], "relaxed_in": "r²SCAN+U (U = 2.3 eV on Co)", "starting_structure": "a calculated one from the Open Quantum Materials Database"}, "ground_state": {"method": "r²SCAN+U", "program": "our DFT code", "energy_above_hull_meV_per_atom": 21, "magnetic_order": "antiferromagnetic"}, "notes_on_the_results": {"notes": ["The basins leave out 4% of the cell, where the density is under 0.001 electrons per bohr³.", "The remaining notes are on the crystal's structure and ground state.", "The crystal's relaxation moved far from the starting structure."]}, "run_times": {"this_property": ["Our DFT code, r²SCAN+U single point with Bader charges (16 atoms, 200 k-points, spin-polarised): 35 s on 16 vCPUs (AMD EPYC)."]}}